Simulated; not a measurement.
{"material": "amorphous SiO₂/largely crystalline HfO₂ with an oxide layer of Ho, at 3.6×10¹⁴ cations/cm²", "family": "thinner and thicker dipole layers between amorphous silica and largely crystalline hafnia", "design": {"dopant": "Ho", "codopant": null, "share": 50, "cations": 4}, "added_cations_1e14_per_cm2": {"Ho": 3.63}, "method": "Learned potentials made this structure. NEP89 quenched the two films, and PET-MAD relaxed them, and then, with every mass set to 25 u, melted the middle of the stack at 5000 K, held it at 3200 K for 4.5 ps, cooled it to 1400 K in 9 ps and then to 100 K, and relaxed it. r²SCAN in our DFT code at 500 eV (PAW, Γ point, dipole correction) then relaxed it for up to 12 steps, towards 0.12 eV/Å. Atoms tagged 0 stayed where the potentials put them, and those tagged 2 moved as one body. The undoped stacks' and crystalline oxides' values were calculated beforehand in our DFT code, with the same PAW files. A threshold shift is the vacuum step of a blank, which is the same stack with a layer of HfO₂, less this stack's. The learned potential is poor for open 4f shells, so it melted Y in place of Ho, and only the DFT relaxation tells the two apart. There Ho is trivalent, with its 4f electrons held in the core, so their levels are left out of the gap. The blank's layer has as many cations as this one. What HSE06 adds to the blank is taken from a blank with eight. No cell was tested for whether bonds still join the silica to the hafnia.", "check_against_measurements": "At this dose the method failed its check. With La, Al and Y, mean shifts from the blank were 0.165 V off, where predicting no shift gives 0.166, though the three came out in the measured order. From the stack with no layer, which wasn't the check's zero, they were 0.05 V off. The measured values were interpolated or scaled from other doses, and the other elements and quantities are unchecked at this one. No measured shift was compared for Ho.", "limits": "There is no silicon channel, gate metal or fixed charge, and the layer was put at the interface by hand. The potentials have no explicit long-range electrostatics. PET-MAD's energies favour large dipoles more than r²SCAN's do, so it probably exaggerates differences between layers. The slab's free faces can set its gap. The melt's height is fixed by an assumed volume for each oxide, which the added thickness mostly repeats.", "note": "This is one small glass. Its step scatters from glass to glass by 0.6 to 1.2 V, depending on the layer, so only the mean of many is a prediction. A state's shares are as our DFT code divides it among the atoms, and another division would give other shares.", "caution": "Some of these results are doubtful; see the notes after them.", "zero_of_the_shifts": "The blank only adds HfO₂ to HfO₂, which should shift nothing, yet its vacuum step lies 0.21 ± 0.05 V from that of the stack with no layer, for an unknown cause. So the zero of these shifts is unsure by about that much, and those from the blank were mostly more negative than the measured ones. This layer's mean shift is negative from the blank and positive from the stack with no layer, so the calculation doesn't show which way it moves a threshold.", "threshold_shift_of_all_cells_V": {"mean": -0.063, "standard_error": 0.062, "cells": 128, "mean_from_the_stack_with_no_layer": 0.15}, "r2SCAN": {"vacuum_step_hafnia_less_silica_eV": -1.918, "slab_gap_eV": 3.695, "highest_filled_state_shares": {"O": 0.95, "Si": 0.04, "Hf": 0.0, "Ho": 0.01}, "lowest_empty_state_shares": {"O": 0.4, "Si": 0.0, "Hf": 0.6, "Ho": 0.0}, "threshold_shift_V": 0.53, "largest_force_left_eV_per_angstrom": 0.088, "dopants": {"Ho": {"effective_coordination_number": 4.33, "oxygen_bond_angstrom": 2.171, "share_of_its_oxygens_on_Si": 0.65, "share_of_its_oxygens_on_Hf": 0.41}}, "Si_O_Si_bridges": 41, "oxygens_on_one_Si": 14, "O_O_bonds": 0}, "structure_from_the_learned_potentials": {"cell_angstrom": [10.5, 10.5, 28.0], "elements": "O O Si O Si O O O O O Si Si O O O O O O O Si O O Si O O O O O Si O O O O Si O Si O Si O O Si O O O Si O O O Si O Si Si Si Si Si O O O O O O O O O Si Si Si Si O Si O Si O O O Hf O O O O O O O Hf Hf O O O O O Hf Hf O O O O O O Hf Hf O O Hf O Hf O O Hf Hf O Hf Hf O O Hf O Hf O O Hf O O O O O O Hf O Hf O O Hf O O O Hf O Hf Hf O O Hf Hf O Ho O O O O O Ho Ho O Ho", "tags": "1110110010000111110001001100101010111010100110110100000000110000011111112122121211122221112122111121111112211221122212222121222211221112112221121111111111", "positions_angstrom": [[3.656, 1.163, 15.099], [10.302, 4.421, 9.57], [2.16, 0.568, 9.54], [2.556, 7.418, 8.764], [0.077, 1.771, 11.43], [8.486, 0.374, 14.178], [2.048, 0.667, 7.937], [3.734, 3.728, 6.004], [1.743, 9.544, 9.876], [0.396, 8.59, 7.72], [4.088, 7.032, 8.414], [5.14, 9.681, 6.885], [4.251, 5.845, 7.327], [0.286, 0.705, 12.562], [7.16, 9.405, 12.487], [0.326, 3.253, 12.014], [0.188, 7.507, 10.104], [10.179, 8.529, 12.578], [7.866, 5.01, 7.615], [4.957, 4.532, 6.688], [5.914, 10.472, 8.087], [8.142, 0.027, 9.473], [1.022, 4.642, 8.578], [4.654, 8.32, 7.624], [6.276, 1.581, 10.521], [6.307, 8.745, 10.128], [7.579, 8.41, 7.916], [7.849, 2.363, 8.354], [8.818, 1.955, 14.592], [9.134, 9.117, 5.843], [8.475, 3.125, 13.507], [1.551, 3.405, 7.666], [7.229, 4.191, 9.984], [1.189, 8.236, 9.068], [8.247, 7.285, 11.221], [9.874, 7.407, 11.527], [4.668, 6.015, 14.256], [7.139, 3.821, 8.434], [3.79, 5.395, 11.858], [9.204, 5.132, 5.472], [3.865, 4.949, 10.251], [6.347, 9.361, 5.81], [3.873, 10.435, 6.212], [2.315, 4.936, 9.72], [6.887, 8.147, 11.518], [7.524, 7.031, 5.728], [5.726, 7.231, 12.154], [1.065, 1.565, 10.161], [2.306, 0.413, 6.354], [3.659, 0.945, 10.082], [7.704, 5.474, 6.066], [7.001, 9.549, 8.91], [0.225, 5.644, 5.859], [2.143, 3.384, 6.124], [7.676, 8.526, 6.29], [5.615, 3.677, 7.905], [6.231, 4.824, 5.66], [2.024, 1.841, 5.62], [4.707, 6.228, 9.687], [8.982, 2.002, 10.844], [0.423, 7.21, 5.403], [0.58, 5.734, 7.453], [1.295, 9.807, 5.688], [1.266, 4.502, 5.295], [0.193, 8.676, 6.128], [5.17, 5.848, 12.737], [4.699, 1.743, 14.011], [7.778, 1.578, 9.804], [2.264, 5.814, 16.82], [7.043, 10.027, 13.976], [4.327, 1.931, 12.427], [4.71, 1.948, 10.828], [9.194, 6.91, 20.87], [10.252, 1.805, 15.347], [7.445, 9.663, 22.644], [5.697, 8.374, 22.264], [3.906, 0.502, 19.02], [2.199, 4.39, 20.681], [3.8, 8.527, 18.22], [3.948, 1.98, 22.703], [7.505, 5.31, 18.926], [5.98, 0.75, 13.987], [5.818, 5.174, 16.547], [9.201, 3.131, 22.269], [0.446, 0.546, 21.17], [5.702, 4.382, 20.684], [0.45, 1.98, 22.698], [6.902, 8.898, 15.076], [0.315, 0.341, 19.051], [5.009, 3.229, 14.699], [9.195, 8.375, 22.263], [9.038, 9.252, 18.463], [3.942, 9.664, 22.638], [7.446, 7.222, 22.691], [9.022, 0.202, 17.082], [6.287, 4.679, 12.646], [8.834, 2.632, 18.056], [7.114, 8.286, 18.322], [7.446, 5.791, 21.164], [7.311, 1.425, 17.438], [5.631, 0.226, 17.02], [0.995, 8.211, 15.356], [5.527, 9.436, 18.601], [5.762, 2.607, 18.009], [2.182, 9.637, 18.593], [3.944, 7.224, 22.69], [3.946, 4.419, 22.636], [2.213, 4.651, 18.475], [0.119, 1.553, 17.386], [0.442, 9.665, 22.635], [3.945, 5.793, 21.164], [6.942, 4.19, 14.502], [3.415, 3.449, 17.199], [7.45, 1.978, 22.705], [3.947, 0.546, 21.176], [0.448, 4.421, 22.632], [3.64, 4.816, 15.518], [5.7, 9.633, 20.686], [2.197, 6.912, 20.866], [5.701, 3.128, 22.271], [2.199, 1.66, 20.882], [7.827, 5.834, 14.662], [5.696, 6.906, 20.874], [0.636, 8.372, 18.381], [2.194, 9.636, 20.68], [9.199, 4.385, 20.681], [2.199, 3.132, 22.266], [5.7, 1.657, 20.889], [3.949, 1.477, 17.08], [9.62, 5.477, 16.8], [9.197, 1.661, 20.885], [7.448, 0.543, 21.177], [0.522, 5.698, 19.045], [2.037, 0.65, 17.17], [0.764, 3.267, 18.178], [2.195, 8.376, 22.26], [2.261, 4.425, 14.302], [5.711, 4.539, 18.426], [0.446, 5.795, 21.159], [7.451, 4.419, 22.639], [9.19, 9.636, 20.684], [9.398, 4.514, 18.46], [0.474, 7.064, 16.792], [0.447, 7.225, 22.686], [1.578, 4.852, 12.377], [4.403, 3.45, 10.281], [4.02, 5.439, 19.055], [9.177, 8.044, 16.873], [7.625, 2.424, 15.651], [7.4, 0.24, 19.092], [8.878, 4.348, 11.285], [7.324, 7.124, 16.232], [10.255, 5.947, 12.132], [0.088, 9.798, 14.135]]}, "structure_after_r2SCAN": {"cell_angstrom": [10.5, 10.5, 28.0], "elements": "O O Si O Si O O O O O Si Si O O O O O O O Si O O Si O O O O O Si O O O O Si O Si O Si O O Si O O O Si O O O Si O Si Si Si Si Si O O O O O O O O O Si Si Si Si O Si O Si O O O Hf O O O O O O O Hf Hf O O O O O Hf Hf O O O O O O Hf Hf O O Hf O Hf O O Hf Hf O Hf Hf O O Hf O Hf O O Hf O O O O O O Hf O Hf O O Hf O O O Hf O Hf Hf O O Hf Hf O Ho O O O O O Ho Ho O Ho", "tags": "1110110010000111110001001100101010111010100110110100000000110000011111112122121211122221112122111121111112211221122212222121222211221112112221121111111111", "positions_angstrom": [[3.647, 1.254, 15.025], [10.308, 4.426, 9.577], [2.168, 0.565, 9.532], [2.556, 7.418, 8.764], [0.095, 1.794, 11.389], [8.487, 0.508, 14.071], [2.048, 0.667, 7.937], [3.734, 3.728, 6.004], [1.751, 9.544, 9.876], [0.396, 8.59, 7.72], [4.088, 7.032, 8.414], [5.14, 9.681, 6.885], [4.251, 5.845, 7.327], [0.345, 0.732, 12.519], [7.146, 9.487, 12.43], [0.336, 3.27, 11.989], [0.183, 7.525, 10.117], [10.094, 8.559, 12.577], [7.866, 5.01, 7.615], [4.957, 4.532, 6.688], [5.914, 10.472, 8.087], [8.135, 0.027, 9.49], [1.022, 4.642, 8.578], [4.654, 8.32, 7.624], [6.272, 1.599, 10.519], [6.263, 8.766, 10.107], [7.579, 8.41, 7.916], [7.849, 2.363, 8.354], [8.82, 2.088, 14.493], [9.134, 9.117, 5.843], [8.468, 3.26, 13.416], [1.551, 3.405, 7.666], [7.225, 4.189, 9.984], [1.189, 8.236, 9.068], [8.207, 7.329, 11.193], [9.827, 7.434, 11.515], [4.608, 6.131, 14.206], [7.139, 3.821, 8.434], [3.755, 5.444, 11.829], [9.204, 5.132, 5.472], [3.858, 4.966, 10.236], [6.347, 9.361, 5.81], [3.873, 10.435, 6.212], [2.306, 4.949, 9.713], [6.86, 8.203, 11.497], [7.524, 7.031, 5.728], [5.681, 7.325, 12.143], [1.071, 1.583, 10.121], [2.306, 0.413, 6.354], [3.664, 0.945, 10.072], [7.704, 5.474, 6.066], [7.001, 9.549, 8.91], [0.225, 5.644, 5.859], [2.143, 3.384, 6.124], [7.676, 8.526, 6.29], [5.615, 3.677, 7.905], [6.231, 4.824, 5.66], [2.024, 1.841, 5.62], [4.719, 6.231, 9.68], [8.989, 2.016, 10.839], [0.423, 7.21, 5.403], [0.58, 5.734, 7.453], [1.295, 9.807, 5.688], [1.266, 4.502, 5.295], [0.193, 8.676, 6.128], [5.119, 5.936, 12.695], [4.695, 1.844, 13.953], [7.775, 1.582, 9.804], [2.239, 5.923, 16.719], [7.047, 10.148, 13.9], [4.298, 2.001, 12.385], [4.704, 1.972, 10.794], [9.189, 7.037, 20.761], [10.244, 1.95, 15.258], [7.44, 9.79, 22.535], [5.692, 8.501, 22.155], [3.903, 0.641, 18.92], [2.194, 4.517, 20.572], [3.794, 8.668, 18.126], [3.943, 2.107, 22.594], [7.5, 5.437, 18.823], [5.987, 0.868, 13.922], [5.85, 5.294, 16.446], [9.196, 3.258, 22.159], [0.441, 0.673, 21.061], [5.697, 4.509, 20.575], [0.445, 2.107, 22.588], [6.92, 9.043, 15.026], [0.304, 0.47, 18.948], [5.0, 3.324, 14.655], [9.19, 8.502, 22.154], [9.04, 9.375, 18.355], [3.937, 9.791, 22.529], [7.441, 7.35, 22.582], [9.036, 0.306, 16.965], [6.227, 4.764, 12.612], [8.834, 2.742, 17.954], [7.089, 8.419, 18.212], [7.441, 5.918, 21.055], [7.316, 1.544, 17.334], [5.63, 0.362, 16.92], [0.991, 8.334, 15.297], [5.52, 9.572, 18.493], [5.784, 2.746, 17.901], [2.175, 9.774, 18.481], [3.938, 7.352, 22.581], [3.941, 4.547, 22.527], [2.203, 4.781, 18.377], [0.122, 1.687, 17.282], [0.437, 9.792, 22.526], [3.94, 5.92, 21.055], [6.931, 4.327, 14.45], [3.416, 3.576, 17.133], [7.445, 2.105, 22.596], [3.942, 0.673, 21.067], [0.443, 4.548, 22.523], [3.592, 4.916, 15.429], [5.695, 9.76, 20.577], [2.192, 7.04, 20.757], [5.696, 3.255, 22.162], [2.194, 1.787, 20.773], [7.789, 5.987, 14.549], [5.691, 7.034, 20.765], [0.633, 8.514, 18.26], [2.189, 9.763, 20.571], [9.194, 4.512, 20.572], [2.194, 3.259, 22.157], [5.694, 1.784, 20.78], [3.955, 1.611, 16.982], [9.617, 5.554, 16.683], [9.192, 1.788, 20.775], [7.443, 0.67, 21.068], [0.507, 5.839, 18.93], [2.036, 0.792, 17.082], [0.754, 3.396, 18.094], [2.19, 8.504, 22.151], [2.242, 4.49, 14.209], [5.706, 4.676, 18.323], [0.44, 5.922, 21.05], [7.446, 4.546, 22.53], [9.185, 9.763, 20.575], [9.394, 4.628, 18.35], [0.454, 7.165, 16.702], [0.442, 7.352, 22.577], [1.543, 4.9, 12.285], [4.39, 3.47, 10.251], [4.014, 5.576, 18.951], [9.151, 8.122, 16.798], [7.629, 2.542, 15.557], [7.404, 0.364, 18.985], [8.892, 4.348, 11.256], [7.301, 7.253, 16.136], [10.209, 5.972, 12.119], [0.034, 9.865, 14.071]]}, "notes_on_the_results": {"known_limit": "Where our DFT code holds a lanthanide's 4f shell in the core, it uses pslibrary's PAW files with an added f projector. That projector was set by agreement with VASP, so a repeat in VASP isn't wholly independent. "}, "run_times": ["melt and quench of 2 cells with the learned potential PET-MAD, 64 runs (154 atoms): 1,901 to 5,498 s each on 4 vCPUs (AMD EPYC, Intel Xeon).", "r²SCAN relaxation in our DFT code, 128 runs (154 atoms): 103 to 530 s each on 16 vCPUs (AMD EPYC, Intel Xeon).", "HSE06 single point in our DFT code, 4 runs (154 atoms): 610 to 1,066 s each on 16 vCPUs (AMD EPYC, Intel Xeon)."]}